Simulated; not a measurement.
{"formula": "CsRb4CuP2", "space_group": "P6_3/mmc", "property": "Bader charges", "method": {"name": "r²SCAN+rVV10, with Bader's analysis of the density", "program": "our DFT code", "known_error": "In our tests on over 100 crystals, our DFT code's and VASP's mean charges of an element differed by 0.01 e in the median, and by about 0.3 e at most, in perchlorates, where our DFT code's match a calculation with all the electrons."}, "notes": ["A Bader charge is not an oxidation state: in a salt it's usually smaller, and in an alloy it also counts how the atoms share the space.", "Our own script averages the atoms' charges, and gives any maximum of the density on a bond between two like atoms of a non-metal or metalloid to those atoms."], "caution": "The crystal's structure or ground state is in some doubt; see the notes after the results.", "structure": {"cell": {"a": 5.9, "c": 18.61}, "sites": [["Cs", "2c", "1/3", "2/3", 0.25], ["Rb", "4e", 0, 0, 0.1472], ["Rb", "4f", "1/3", "2/3", 0.0489], ["Cu", "2d", "1/3", "2/3", 0.75], ["P", "4f", "1/3", "2/3", 0.6306]], "relaxed_in": "r²SCAN+rVV10", "starting_structure": "a calculated one, made by putting other elements into a structure from the Materials Project or the Crystallography Open Database and relaxing it with the learned potential PET-OMat"}, "values": {"mean_charges_e": {"Cs": 0.65, "Rb": 0.7, "Cu": -0.18, "P": -1.63}, "mean_basin_volumes_Å3": {"Cs": 37.0, "Rb": 31.8, "Cu": 23.1, "P": 46.1}}, "ground_state": {"method": "r²SCAN+rVV10", "program": "our DFT code", "energy_above_hull_meV_per_atom": 0, "magnetic_order": "none"}, "notes_on_the_results": {"notes": ["The remaining notes are on the crystal's structure and ground state.", "In r²SCAN+rVV10, a gap as narrow as this crystal's is often half the real one, or less."]}, "run_times": {"this_property": ["Our DFT code, r²SCAN+rVV10 single point with Bader charges (16 atoms, 98 k-points): 53 s on 4 vCPUs (Intel Xeon)."]}}